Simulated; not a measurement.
{"formula": "TlPbSbCl6", "space_group": "P-31c", "property": "relaxed structure and formation energy", "method": {"name": "r²SCAN+rVV10", "program": "dft"}, "notes": ["A learned potential took the relaxation's first steps, and DFT finished it. No distortion of lower symmetry was looked for, except any that an order of spins or orbitals brings, so the crystal may be unstable against one.", "The values with spin–orbit coupling rest on a further run, with no atom moved. All the others leave it out. In our tests on four compounds of Pb, formation energies lay 0.12 eV per atom below measured enthalpies on average without the coupling, and 0.03 below with it.", "The hull is built from a list of measured and predicted phases of these elements, in the same method. Most of those were relaxed by a learned potential and then loosely by DFT, which in a few left the potential's cell as it was.", "Without spin–orbit coupling, which lowers free atoms of Tl, Pb, Bi and Po, the cohesive energy is too high.", "The formation energy is relative to hcp Tl, fcc Pb, rhombohedral Sb and Cl₂ molecules.", "Our list of phases has no other structure of this formula, so none was compared.", "Without spin–orbit coupling, the gap in r²SCAN+rVV10 of a halide of Tl or Pb is typically about 10% too narrow.", "With spin–orbit coupling a gap in r²SCAN+rVV10 is usually too narrow, so it needn't be nearer the real one than the gap without."], "structure": {"cell": {"a": 7.251, "c": 12.913}, "sites": [["Tl", "2b", 0, 0, 0], ["Pb", "2c", "1/3", "2/3", 0.25], ["Sb", "2d", "2/3", "1/3", 0.25], ["Cl", "12i", 0.0241, 0.38, 0.6295]], "relaxed_in": "r²SCAN+rVV10", "before_relaxation": {"source": "a calculated one from the Alexandria database", "space_group": "P-31c", "cell": {"a": 7.318, "c": 13.703}, "sites": [["Tl", "2b", 0, 0, 0], ["Pb", "2c", "1/3", "2/3", 0.25], ["Sb", "2d", "2/3", "1/3", 0.25], ["Cl", "12i", 0.0251, 0.3776, 0.6361]]}}, "values": {"formation_energy_eV_per_atom": -1.182, "energy_above_hull_meV_per_atom": 76, "cohesive_energy_eV_per_atom": 2.97, "band_gap_eV": 2.77, "gap_is_direct": true, "least_direct_gap_eV": 2.77, "density_g_per_cm3": 4.21, "volume_Å3_per_atom": 32.66, "magnetic_order": "none", "formation_energy_with_spin_orbit_eV_per_atom": -1.122, "band_gap_with_spin_orbit_eV": 2.5, "least_direct_gap_with_spin_orbit_eV": 2.5, "dimensions_of_bonding": 3, "is_polar": false, "nearest_neighbours_Å": {"Sb–Cl": 2.67, "Pb–Cl": 2.89, "Tl–Cl": 3.15}, "neighbours": {"Tl": "6 Cl at 3.15 Å [TlCl₆ octahedron, angles 86 to 94°]", "Pb": "6 Cl at 2.89 Å [PbCl₆ octahedron, angles 78 to 95°]", "Sb": "6 Cl at 2.67 Å [SbCl₆ octahedron, angles 87 to 95°]", "Cl": "1 Sb at 2.67 Å, 1 Pb at 2.89 Å and 1 Tl at 3.15 Å"}, "lowest_mixture_of_other_formulas": [{"formula": "TlPb2Cl5", "space_group": "P2_1/c", "share_of_atoms": 0.444, "formation_energy_eV_per_atom": -1.416, "structure_is_from": "the Materials Project"}, {"formula": "SbCl3", "space_group": "Pnma", "share_of_atoms": 0.333, "formation_energy_eV_per_atom": -1.099, "structure_is_from": "the Materials Project"}, {"formula": "Tl2SbCl5", "space_group": "P2_1/c", "share_of_atoms": 0.222, "formation_energy_eV_per_atom": -1.181, "structure_is_by_analogy": true}], "energy_above_that_mixture_meV_per_atom": 76}, "notes_on_the_results": {"notes": ["Through its 6 Cl, Tl shares corners with 6 Pb and 6 Sb. Through its 6 Cl, Pb shares edges with 3 Sb, and corners with 6 Tl. Through its 6 Cl, Sb shares edges with 3 Pb, and corners with 6 Tl.", "No moments survive from a start with parallel spins.", "The band gap is direct, at Γ."], "on_the_method": {"known_error": "On compounds with a large volume per atom in our tests, it missed measured formation enthalpies by 0.06 eV per atom and volumes by 1.7% on average. Its competing phases and elements may have used any of our builds. Put on one zero, their energies agreed within 0.13 meV per atom in nine of ten, but about one magnetic run in fifty ended in another state."}}, "run_times": {"relaxation_and_ground_state": ["The learned potential PET-MAD, first guess at the structure, which DFT may not use (18 atoms): 12 s on 4 vCPUs (AMD EPYC).", "r²SCAN+rVV10 single point (18 atoms, 32 k-points, spin-polarised): 13 s on 16 vCPUs (Intel Xeon).", "r²SCAN+rVV10 single point (18 atoms, 12 k-points): 10 s on 4 vCPUs (Intel Xeon).", "r²SCAN+rVV10 relaxation, 2 runs (18 atoms): 14 s (75 k-points, 2 steps) and 20 s (32 k-points, 8 steps) on 16 vCPUs (Intel Xeon).", "r²SCAN+rVV10 single point with band energies (18 atoms, 32 k-points, bands at 24 k-points): 6 s on 16 vCPUs (Intel Xeon).", "r²SCAN+rVV10 single point with band energies (18 atoms, 32 k-points, bands at 3 k-points): 18 s on 4 vCPUs (Intel Xeon).", "r²SCAN+rVV10+SOC single point with band energies, 2 runs (18 atoms, 12 k-points): 15 s (bands at 9 k-points) and 16 s (with a search for the band edges over many further k-points) on 16 vCPUs (Intel Xeon).", "Together these used 25 vCPU-minutes."]}}